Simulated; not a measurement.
{"formula": "SrAgTe2Se4", "space_group": "I-42m", "property": "Bader charges", "method": {"name": "r²SCAN+rVV10, with Bader's analysis of the density", "program": "our DFT code", "known_error": "In our tests on over 100 crystals, our DFT code's and VASP's mean charges of an element differed by 0.01 e in the median, and by about 0.3 e at most, in perchlorates, where our DFT code's match a calculation with all the electrons."}, "notes": ["A Bader charge is not an oxidation state: in a salt it's usually smaller, and in an alloy it also counts how the atoms share the space.", "Our own script averages the atoms' charges, and gives any maximum of the density on a bond between two like atoms of a non-metal or metalloid to those atoms.", "Electrons between the atoms, as in an electride, count as an atom's unless the density has a maximum there.", "The values leave out spin–orbit coupling."], "structure": {"cell": {"a": 7.566, "c": 7.475}, "sites": [["Ag", "2a", 0, 0, 0], ["Sr", "2b", 0, 0, 0.5], ["Te", "4d", 0, 0.5, 0.25], ["Se", "8i", 0.2118, 0.2118, 0.1855]], "relaxed_in": "r²SCAN+rVV10", "starting_structure": "a calculated one from the Alexandria database"}, "values": {"mean_charges_e": {"Ag": 0.3, "Sr": 1.55, "Te": 0.44, "Se": -0.68}, "mean_basin_volumes_Å3": {"Ag": 21.0, "Sr": 20.1, "Te": 28.3, "Se": 29.1}}, "ground_state": {"method": "r²SCAN+rVV10", "program": "our DFT code", "energy_above_hull_meV_per_atom": 87, "magnetic_order": "none"}, "run_times": {"this_property": ["Our DFT code, r²SCAN+rVV10 single point with Bader charges (8 atoms, 384 k-points): 19 s on 4 vCPUs (AMD EPYC)."]}}